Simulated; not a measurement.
{"material": "amorphous Ga₀.₆Ge₀.₄O₁.₇ on 4H-SiC", "family": "amorphous insulators on GaN and silicon carbide", "design": {"channel": "4H-SiC", "host": "Ga", "guest": "Ge", "share": 0.4, "nitrogen": 0}, "what": "one periodic stack of amorphous Ga₀.₆Ge₀.₄O₁.₇ and 4H-SiC(0001), with two interfaces", "formula": "Ga24C120Ge16H24O80Si120", "method": "Quenched from the melt with the learned potential PET-MAD, and partly relaxed in r²SCAN with the channel's inner planes held. The barriers use this stack's line-up, HSE06 edges for the channel, and dielectric-dependent PBE0 edges for the vibrating glass. The channel is two mirrored halves, whose backs are capped with hydrogen and face each other across a gap.", "check_against_measurements": {"summary": "Barriers for holes were compared with 18 photoemission values from three groups, mostly of simple oxides on GaN. A change of insulator within one group's values was 0.63 eV off, against 1.03 eV for predicting no change, but among the metal oxides alone it was hardly better than predicting no change. Barriers for electrons failed the same check (1.6 eV off, no better than no change), and oxynitrides, the interface's own dipole and the other properties are unchecked.", "properties": {"barrier for holes": {"bar": "missed, with an error in a change of 0.63 eV, where 0.5 was allowed and predicting no change gives 1.03", "least_change_taken_as_resolved": "0.65 eV"}}, "failed": {"barrier for electrons": "an error in a change of 1.63 eV, against a bar of 0.50 and 1.60 for predicting no change"}}, "known_limit": "Against 12 measured cases on GaN and SiC, ten of this method's conduction edges were within about 0.8 eV, as often high as low. MgO's was about 3 eV too low, and that of an oxide of Al and Ti 1.5 eV too high. So a change in the barrier for electrons between insulators was no better than predicting none.", "caveats": ["By our own rule, a cell is partly crystallised if its cations' strongest Bragg peak is over half a perfect crystal's. Glassy ones have 0.15 to 0.4 of it, and some lie between.", "The hybrid's gaps of these glasses can miss those of real films by about 2 eV either way. Silica's is 9.9 eV against a measured 8.9 (Afanas'ev and Stesmans, 2000), and MgO's barriers on GaN are 2.3 eV for holes and 0.1 for electrons, against a measured 1.2 and 2.8 (Supardan and colleagues, 2019)."], "quench_ps": 13.8, "partly_crystallised": false, "strongest_bragg_peak_of_the_cations": 0.284, "barriers_ev": {"electrons": -0.586, "holes": 3.129}, "r2scan_gap_at_one_k_point_ev": 0.887, "largest_force_left_ev_angstrom": 0.111, "structure_from_learned_potential": {"lattice_angstrom": [[9.228, 5.328, 0.0], [-9.228, 5.328, 0.0], [0.0, 0.0, 47.118]], "sites_fractional": [["Si", 0.9991, 0.5029, 0.5815], ["Si", 0.1694, 0.8381, 0.5804], ["Si", 0.0008, 0.0044, 0.5817], ["Si", 0.1715, 0.3419, 0.5823], ["Si", 0.3353, 0.6684, 0.582], ["Si", 0.3339, 0.1666, 0.579], ["Si", 0.5008, 0.501, 0.5801], ["Si", 0.6686, 0.8347, 0.5813], ["Si", 0.5038, 0.0018, 0.5812], ["Si", 0.6648, 0.3346, 0.581], ["Si", 0.8332, 0.6669, 0.5813], ["Si", 0.8411, 0.1708, 0.5833], ["C", 0.1676, 0.6685, 0.5686], ["C", 0.3363, 0.0013, 0.5671], ["C", 0.1668, 0.1708, 0.5684], ["C", 0.3357, 0.5038, 0.568], ["C", 0.5014, 0.8338, 0.568], ["C", 0.5005, 0.3346, 0.5666], ["C", 0.6685, 0.6682, 0.5682], ["C", 0.8346, 0.0028, 0.5684], ["C", 0.6723, 0.1703, 0.5694], ["C", 0.8327, 0.501, 0.568], ["C", 0.9999, 0.8362, 0.5686], ["C", 0.0029, 0.3378, 0.5688], ["Si", 0.1669, 0.6667, 0.5284], ["Si", 0.3339, 0.9999, 0.5277], ["Si", 0.1662, 0.1675, 0.5282], ["Si", 0.3333, 0.5005, 0.5281], ["Si", 0.5, 0.8331, 0.5282], ["Si", 0.5002, 0.3336, 0.5274], ["Si", 0.667, 0.6669, 0.5281], ["Si", 0.8334, 0.0007, 0.5284], ["Si", 0.6682, 0.1673, 0.5287], ["Si", 0.8331, 0.5, 0.5281], ["Si", 0.9997, 0.8339, 0.5283], ["Si", 0.0003, 0.334, 0.5286], ["C", 0.1667, 0.5, 0.5149], ["C", 0.3333, 0.8333, 0.5149], ["C", 0.1667, 1.0, 0.5149], ["C", 0.3333, 0.3333, 0.5149], ["C", 0.5, 0.6667, 0.5149], ["C", 0.5, 0.1667, 0.5149], ["C", 0.6667, 0.5, 0.5149], ["C", 0.8333, 0.8333, 0.5149], ["C", 0.6667, 1.0, 0.5149], ["C", 0.8333, 0.3333, 0.5149], ["C", 0.0, 0.6667, 0.5149], ["C", 0.0, 0.1667, 0.5149], ["Si", 0.1667, 0.5, 0.4747], ["Si", 0.3333, 0.8333, 0.4747], ["Si", 0.1667, 1.0, 0.4747], ["Si", 0.3333, 0.3333, 0.4747], ["Si", 0.5, 0.6667, 0.4747], ["Si", 0.5, 0.1667, 0.4747], ["Si", 0.6667, 0.5, 0.4747], ["Si", 0.8333, 0.8333, 0.4747], ["Si", 0.6667, 1.0, 0.4747], ["Si", 0.8333, 0.3333, 0.4747], ["Si", 0.0, 0.6667, 0.4747], ["Si", 0.0, 0.1667, 0.4747], ["C", 0.1667, 0.6667, 0.4614], ["C", 0.3333, 0.0, 0.4614], ["C", 0.1667, 0.1667, 0.4614], ["C", 0.3333, 0.5, 0.4614], ["C", 0.5, 0.8333, 0.4614], ["C", 0.5, 0.3333, 0.4614], ["C", 0.6667, 0.6667, 0.4614], ["C", 0.8333, 0.0, 0.4614], ["C", 0.6667, 0.1667, 0.4614], ["C", 0.8333, 0.5, 0.4614], ["C", 0.0, 0.8333, 0.4614], ["C", 0.0, 0.3333, 0.4614], ["Si", 0.1667, 0.6667, 0.4213], ["Si", 0.3333, 0.0, 0.4213], ["Si", 0.1667, 0.1667, 0.4213], ["Si", 0.3333, 0.5, 0.4213], ["Si", 0.5, 0.8333, 0.4213], ["Si", 0.5, 0.3333, 0.4213], ["Si", 0.6667, 0.6667, 0.4213], ["Si", 0.8333, 0.0, 0.4213], ["Si", 0.6667, 0.1667, 0.4213], ["Si", 0.8333, 0.5, 0.4213], ["Si", 0.0, 0.8333, 0.4213], ["Si", 0.0, 0.3333, 0.4213], ["C", 1.0, 0.5, 0.4081], ["C", 0.1667, 0.8333, 0.4081], ["C", 0.0, 0.0, 0.4081], ["C", 0.1667, 0.3333, 0.4081], ["C", 0.3333, 0.6667, 0.4081], ["C", 0.3333, 0.1667, 0.4081], ["C", 0.5, 0.5, 0.4081], ["C", 0.6667, 0.8333, 0.4081], ["C", 0.5, 1.0, 0.4081], ["C", 0.6667, 0.3333, 0.4081], ["C", 0.8333, 0.6667, 0.4081], ["C", 0.8333, 0.1667, 0.4081], ["Si", 1.0, 0.5, 0.3679], ["Si", 0.1667, 0.8333, 0.3679], ["Si", 0.0, 0.0, 0.3679], ["Si", 0.1667, 0.3333, 0.3679], ["Si", 0.3333, 0.6667, 0.3679], ["Si", 0.3333, 0.1667, 0.3679], ["Si", 0.5, 0.5, 0.3679], ["Si", 0.6667, 0.8333, 0.3679], ["Si", 0.5, 1.0, 0.3679], ["Si", 0.6667, 0.3333, 0.3679], ["Si", 0.8333, 0.6667, 0.3679], ["Si", 0.8333, 0.1667, 0.3679], ["C", 0.1667, 0.6667, 0.3545], ["C", 0.3333, 0.0, 0.3545], ["C", 0.1667, 0.1667, 0.3545], ["C", 0.3333, 0.5, 0.3545], ["C", 0.5, 0.8333, 0.3545], ["C", 0.5, 0.3333, 0.3545], ["C", 0.6667, 0.6667, 0.3545], ["C", 0.8333, 0.0, 0.3545], ["C", 0.6667, 0.1667, 0.3545], ["C", 0.8333, 0.5, 0.3545], ["C", 0.0, 0.8333, 0.3545], ["C", 0.0, 0.3333, 0.3545], ["H", 0.1667, 0.6667, 0.3318], ["H", 0.3333, 0.0, 0.3318], ["H", 0.1667, 0.1667, 0.3318], ["H", 0.3333, 0.5, 0.3318], ["H", 0.5, 0.8333, 0.3318], ["H", 0.5, 0.3333, 0.3318], ["H", 0.6667, 0.6667, 0.3318], ["H", 0.8333, 0.0, 0.3318], ["H", 0.6667, 0.1667, 0.3318], ["H", 0.8333, 0.5, 0.3318], ["H", 0.0, 0.8333, 0.3318], ["H", 0.0, 0.3333, 0.3318], ["Si", 0.9972, 0.4973, 0.0003], ["Si", 0.1661, 0.8349, 0.0022], ["Si", 0.9968, 0.9952, 0.0006], ["Si", 0.1696, 0.3355, 0.9987], ["Si", 0.3267, 0.6651, 0.9997], ["Si", 0.3309, 0.1672, 0.0002], ["Si", 0.4959, 0.4982, 0.0008], ["Si", 0.6631, 0.8331, 0.9989], ["Si", 0.4953, 0.0001, 0.9979], ["Si", 0.6596, 0.3344, 0.9981], ["Si", 0.833, 0.666, 0.9996], ["Si", 0.8357, 0.1646, 0.9978], ["C", 0.1633, 0.6658, 0.0139], ["C", 0.3328, 0.0015, 0.0138], ["C", 0.1632, 0.1654, 0.0127], ["C", 0.3319, 0.5021, 0.0137], ["C", 0.4955, 0.8327, 0.012], ["C", 0.4968, 0.3327, 0.0141], ["C", 0.6655, 0.6661, 0.0124], ["C", 0.8311, 0.998, 0.0133], ["C", 0.6662, 0.1675, 0.0107], ["C", 0.8296, 0.4977, 0.0125], ["C", 0.9977, 0.8312, 0.0143], ["C", 0.0002, 0.3319, 0.0125], ["Si", 0.1663, 0.6662, 0.0537], ["Si", 0.3339, 0.0007, 0.0535], ["Si", 0.1658, 0.1667, 0.0531], ["Si", 0.333, 0.5004, 0.0534], ["Si", 0.4993, 0.8335, 0.0527], ["Si", 0.4997, 0.3331, 0.0536], ["Si", 0.6667, 0.6668, 0.0529], ["Si", 0.8329, 0.9999, 0.0531], ["Si", 0.6667, 0.1669, 0.0521], ["Si", 0.8321, 0.4992, 0.0529], ["Si", 0.9993, 0.8329, 0.0539], ["Si", 0.9999, 0.3325, 0.0528], ["C", 0.1667, 0.5, 0.0667], ["C", 0.3333, 0.8333, 0.0667], ["C", 0.1667, 1.0, 0.0667], ["C", 0.3333, 0.3333, 0.0667], ["C", 0.5, 0.6667, 0.0667], ["C", 0.5, 0.1667, 0.0667], ["C", 0.6667, 0.5, 0.0667], ["C", 0.8333, 0.8333, 0.0667], ["C", 0.6667, 1.0, 0.0667], ["C", 0.8333, 0.3333, 0.0667], ["C", 0.0, 0.6667, 0.0667], ["C", 0.0, 0.1667, 0.0667], ["Si", 0.1667, 0.5, 0.1069], ["Si", 0.3333, 0.8333, 0.1069], ["Si", 0.1667, 1.0, 0.1069], ["Si", 0.3333, 0.3333, 0.1069], ["Si", 0.5, 0.6667, 0.1069], ["Si", 0.5, 0.1667, 0.1069], ["Si", 0.6667, 0.5, 0.1069], ["Si", 0.8333, 0.8333, 0.1069], ["Si", 0.6667, 1.0, 0.1069], ["Si", 0.8333, 0.3333, 0.1069], ["Si", 0.0, 0.6667, 0.1069], ["Si", 0.0, 0.1667, 0.1069], ["C", 0.1667, 0.6667, 0.1203], ["C", 0.3333, 0.0, 0.1203], ["C", 0.1667, 0.1667, 0.1203], ["C", 0.3333, 0.5, 0.1203], ["C", 0.5, 0.8333, 0.1203], ["C", 0.5, 0.3333, 0.1203], ["C", 0.6667, 0.6667, 0.1203], ["C", 0.8333, 0.0, 0.1203], ["C", 0.6667, 0.1667, 0.1203], ["C", 0.8333, 0.5, 0.1203], ["C", 0.0, 0.8333, 0.1203], ["C", 0.0, 0.3333, 0.1203], ["Si", 0.1667, 0.6667, 0.1603], ["Si", 0.3333, 0.0, 0.1603], ["Si", 0.1667, 0.1667, 0.1603], ["Si", 0.3333, 0.5, 0.1603], ["Si", 0.5, 0.8333, 0.1603], ["Si", 0.5, 0.3333, 0.1603], ["Si", 0.6667, 0.6667, 0.1603], ["Si", 0.8333, 0.0, 0.1603], ["Si", 0.6667, 0.1667, 0.1603], ["Si", 0.8333, 0.5, 0.1603], ["Si", 0.0, 0.8333, 0.1603], ["Si", 0.0, 0.3333, 0.1603], ["C", 1.0, 0.5, 0.1736], ["C", 0.1667, 0.8333, 0.1736], ["C", 0.0, 0.0, 0.1736], ["C", 0.1667, 0.3333, 0.1736], ["C", 0.3333, 0.6667, 0.1736], ["C", 0.3333, 0.1667, 0.1736], ["C", 0.5, 0.5, 0.1736], ["C", 0.6667, 0.8333, 0.1736], ["C", 0.5, 1.0, 0.1736], ["C", 0.6667, 0.3333, 0.1736], ["C", 0.8333, 0.6667, 0.1736], ["C", 0.8333, 0.1667, 0.1736], ["Si", 1.0, 0.5, 0.2137], ["Si", 0.1667, 0.8333, 0.2137], ["Si", 0.0, 0.0, 0.2137], ["Si", 0.1667, 0.3333, 0.2137], ["Si", 0.3333, 0.6667, 0.2137], ["Si", 0.3333, 0.1667, 0.2137], ["Si", 0.5, 0.5, 0.2137], ["Si", 0.6667, 0.8333, 0.2137], ["Si", 0.5, 1.0, 0.2137], ["Si", 0.6667, 0.3333, 0.2137], ["Si", 0.8333, 0.6667, 0.2137], ["Si", 0.8333, 0.1667, 0.2137], ["C", 0.1667, 0.6667, 0.2271], ["C", 0.3333, 0.0, 0.2271], ["C", 0.1667, 0.1667, 0.2271], ["C", 0.3333, 0.5, 0.2271], ["C", 0.5, 0.8333, 0.2271], ["C", 0.5, 0.3333, 0.2271], ["C", 0.6667, 0.6667, 0.2271], ["C", 0.8333, 0.0, 0.2271], ["C", 0.6667, 0.1667, 0.2271], ["C", 0.8333, 0.5, 0.2271], ["C", 0.0, 0.8333, 0.2271], ["C", 0.0, 0.3333, 0.2271], ["H", 0.1667, 0.6667, 0.2498], ["H", 0.3333, 0.0, 0.2498], ["H", 0.1667, 0.1667, 0.2498], ["H", 0.3333, 0.5, 0.2498], ["H", 0.5, 0.8333, 0.2498], ["H", 0.5, 0.3333, 0.2498], ["H", 0.6667, 0.6667, 0.2498], ["H", 0.8333, 0.0, 0.2498], ["H", 0.6667, 0.1667, 0.2498], ["H", 0.8333, 0.5, 0.2498], ["H", 0.0, 0.8333, 0.2498], ["H", 0.0, 0.3333, 0.2498], ["Ga", 0.2175, 0.6037, 0.7078], ["Ge", 0.4026, 0.9088, 0.8329], ["O", 0.5352, 0.7479, 0.8751], ["O", 0.5884, 0.9648, 0.8359], ["O", 0.4956, 0.4858, 0.6148], ["O", 0.9858, 0.969, 0.9654], ["O", 0.4809, 0.4831, 0.9661], ["O", 0.509, 0.9983, 0.6152], ["O", 0.1915, 0.3497, 0.9644], ["O", 0.5615, 0.846, 0.6664], ["O", 0.6386, 0.3452, 0.9637], ["Ga", 0.4078, 0.6745, 0.7989], ["O", 0.0282, 0.1667, 0.7639], ["Ge", 0.6341, 0.8264, 0.8448], ["O", 0.8059, 0.4672, 0.6669], ["O", 0.6673, 0.8436, 0.9646], ["Ge", 0.4683, 0.0242, 0.9272], ["O", 0.8671, 0.1762, 0.6181], ["O", 0.2608, 0.2571, 0.7155], ["O", 0.3199, 0.8848, 0.9091], ["O", 0.3976, 0.1019, 0.7012], ["O", 0.0261, 0.8888, 0.9158], ["Ga", 0.0581, 0.136, 0.8009], ["O", 0.3428, 0.1695, 0.6135], ["O", 0.628, 0.1111, 0.6972], ["Ge", 0.3348, 0.4826, 0.9413], ["O", 0.1962, 0.4961, 0.9196], ["Ga", 0.148, 0.8373, 0.8937], ["Ge", 0.3868, 0.4403, 0.7157], ["O", 0.8159, 0.8729, 0.8508], ["Ge", 0.1707, 0.8783, 0.6506], ["Ge", 0.9871, 0.1396, 0.6392], ["Ga", 0.0613, 0.319, 0.7428], ["O", 0.8304, 0.6585, 0.6165], ["O", 0.249, 0.2178, 0.8181], ["Ge", 0.3851, 0.4093, 0.8243], ["O", 0.3295, 0.8772, 0.661], ["O", 0.5744, 0.7032, 0.8171], ["Ga", 0.7179, 0.6654, 0.7503], ["Ge", 0.1378, 0.5876, 0.9412], ["O", 0.9422, 0.2586, 0.7081], ["O", 0.4753, 0.9953, 0.9639], ["O", 0.7886, 0.9045, 0.9125], ["O", 0.4793, 0.6359, 0.9219], ["O", 0.3963, 0.3764, 0.9193], ["O", 0.9554, 0.3943, 0.7641], ["Ga", 0.87, 0.2539, 0.7923], ["O", 0.4055, 0.0354, 0.8053], ["O", 0.3381, 0.667, 0.617], ["O", 0.6483, 0.3397, 0.616], ["O", 0.5304, 0.3896, 0.8108], ["Ge", 0.7139, 0.4669, 0.8058], ["O", 0.1712, 0.3519, 0.6169], ["Ga", 0.8835, 0.5088, 0.7452], ["O", 0.1701, 0.8437, 0.6146], ["Ge", 0.4844, 0.3265, 0.6291], ["Ge", 0.5709, 0.2409, 0.7172], ["O", 0.6857, 0.691, 0.6772], ["O", 0.3179, 0.4771, 0.7981], ["O", 0.488, 0.1911, 0.918], ["Ge", 0.4751, 0.3037, 0.9443], ["O", 0.4766, 0.803, 0.7685], ["O", 0.7659, 0.3699, 0.7173], ["O", 0.9436, 0.1913, 0.8186], ["Ga", 0.2797, 0.1707, 0.6838], ["O", 0.7057, 0.085, 0.7724], ["O", 0.6871, 0.9122, 0.7215], ["O", 0.3047, 0.6503, 0.9643], ["O", 0.1181, 0.5103, 0.6726], ["O", 0.059, 0.956, 0.8102], ["O", 0.291, 0.9554, 0.8533], ["O", 0.0379, 0.5727, 0.7189], ["O", 0.9984, 0.4974, 0.9657], ["O", 0.7646, 0.8295, 0.7696], ["O", 0.2398, 0.4754, 0.7318], ["O", 0.6636, 0.8286, 0.6157], ["Ga", 0.8497, 0.7971, 0.8908], ["O", 0.0061, 0.8037, 0.8672], ["Ga", 0.2235, 0.4353, 0.6546], ["O", 0.9992, 0.0114, 0.6168], ["O", 0.8527, 0.1544, 0.9636], ["Ga", 0.4466, 0.8362, 0.6362], ["Ga", 0.2498, 0.0482, 0.8246], ["O", 0.7052, 0.6118, 0.8875], ["Ga", 0.5128, 0.546, 0.8895], ["O", 0.7234, 0.3021, 0.803], ["Ga", 0.7226, 0.8342, 0.6517], ["Ga", 0.5417, 0.7345, 0.6998], ["Ga", 0.9241, 0.8009, 0.8327], ["Ga", 0.8349, 0.9902, 0.9479], ["O", 0.5521, 0.4032, 0.7096], ["O", 0.1645, 0.838, 0.9673], ["O", 0.8515, 0.6145, 0.8217], ["Ge", 0.0099, 0.8007, 0.9479], ["O", 0.8482, 0.6748, 0.9644], ["O", 0.9869, 0.5062, 0.6165], ["O", 0.8502, 0.0211, 0.6655], ["O", 0.3034, 0.735, 0.8201], ["O", 0.12, 0.2408, 0.6644], ["Ge", 0.6583, 0.9058, 0.7606], ["Ga", 0.585, 0.8267, 0.9124], ["Ga", 0.9315, 0.4206, 0.6924], ["O", 0.4289, 0.3172, 0.6628], ["O", 0.7471, 0.5242, 0.7693], ["Ga", 0.4388, 0.9544, 0.6939], ["O", 0.6082, 0.0044, 0.9138], ["O", 0.3951, 0.4397, 0.8598], ["Ge", 0.9102, 0.5827, 0.6384], ["O", 0.0573, 0.6751, 0.9227], ["O", 0.535, 0.6115, 0.7307], ["O", 0.333, 0.1733, 0.9657], ["O", 0.8395, 0.6551, 0.7238], ["O", 0.3862, 0.7773, 0.7104], ["Ga", 0.7266, 0.5545, 0.6933], ["O", 0.1493, 0.0113, 0.6651], ["Ga", 0.787, 0.08, 0.6994], ["O", 0.3784, 0.5354, 0.6832], ["O", 0.5177, 0.1961, 0.752], ["O", 0.0204, 0.7192, 0.662], ["Ga", 0.5672, 0.1422, 0.7837]]}, "structure_after_r2scan": {"lattice_angstrom": [[9.228, 5.328, 0.0], [-9.228, 5.328, 0.0], [0.0, 0.0, 47.118]], "sites_fractional": [["Si", 0.9993, 0.5003, 0.5814], ["Si", 0.1698, 0.8356, 0.5805], ["Si", 0.001, 0.0008, 0.5816], ["Si", 0.1699, 0.3378, 0.5817], ["Si", 0.3347, 0.6654, 0.5823], ["Si", 0.3328, 0.164, 0.5793], ["Si", 0.4994, 0.4979, 0.581], ["Si", 0.6678, 0.8325, 0.5814], ["Si", 0.5034, 0.0001, 0.5816], ["Si", 0.6657, 0.3325, 0.5809], ["Si", 0.8335, 0.6648, 0.5815], ["Si", 0.841, 0.168, 0.5834], ["C", 0.1678, 0.6664, 0.5688], ["C", 0.336, 0.9995, 0.5674], ["C", 0.1664, 0.1679, 0.5683], ["C", 0.3352, 0.5012, 0.5683], ["C", 0.5009, 0.832, 0.5683], ["C", 0.5002, 0.3326, 0.567], ["C", 0.6676, 0.6655, 0.5688], ["C", 0.8343, 0.9998, 0.5687], ["C", 0.672, 0.1679, 0.5696], ["C", 0.8331, 0.4993, 0.5681], ["C", 0.0002, 0.8334, 0.5688], ["C", 0.0022, 0.3353, 0.5687], ["Si", 0.1671, 0.6664, 0.5284], ["Si", 0.3339, 0.9996, 0.5278], ["Si", 0.1662, 0.167, 0.5281], ["Si", 0.3335, 0.5002, 0.5282], ["Si", 0.4998, 0.8328, 0.5283], ["Si", 0.5001, 0.3333, 0.5276], ["Si", 0.6668, 0.6663, 0.5283], ["Si", 0.8333, 0.0002, 0.5284], ["Si", 0.6682, 0.1669, 0.5287], ["Si", 0.8331, 0.4997, 0.5281], ["Si", 0.9996, 0.8334, 0.5283], ["Si", 0.0001, 0.3335, 0.5284], ["C", 0.1667, 0.5, 0.5149], ["C", 0.3333, 0.8333, 0.5149], ["C", 0.1667, 1.0, 0.5149], ["C", 0.3333, 0.3333, 0.5149], ["C", 0.5, 0.6667, 0.5149], ["C", 0.5, 0.1667, 0.5149], ["C", 0.6667, 0.5, 0.5149], ["C", 0.8333, 0.8333, 0.5149], ["C", 0.6667, 1.0, 0.5149], ["C", 0.8333, 0.3333, 0.5149], ["C", 0.0, 0.6667, 0.5149], ["C", 0.0, 0.1667, 0.5149], ["Si", 0.1667, 0.5, 0.4747], ["Si", 0.3333, 0.8333, 0.4747], ["Si", 0.1667, 1.0, 0.4747], ["Si", 0.3333, 0.3333, 0.4747], ["Si", 0.5, 0.6667, 0.4747], ["Si", 0.5, 0.1667, 0.4747], ["Si", 0.6667, 0.5, 0.4747], ["Si", 0.8333, 0.8333, 0.4747], ["Si", 0.6667, 1.0, 0.4747], ["Si", 0.8333, 0.3333, 0.4747], ["Si", 0.0, 0.6667, 0.4747], ["Si", 0.0, 0.1667, 0.4747], ["C", 0.1667, 0.6667, 0.4614], ["C", 0.3333, 0.0, 0.4614], ["C", 0.1667, 0.1667, 0.4614], ["C", 0.3333, 0.5, 0.4614], ["C", 0.5, 0.8333, 0.4614], ["C", 0.5, 0.3333, 0.4614], ["C", 0.6667, 0.6667, 0.4614], ["C", 0.8333, 0.0, 0.4614], ["C", 0.6667, 0.1667, 0.4614], ["C", 0.8333, 0.5, 0.4614], ["C", 0.0, 0.8333, 0.4614], ["C", 0.0, 0.3333, 0.4614], ["Si", 0.1667, 0.6667, 0.4213], ["Si", 0.3333, 0.0, 0.4213], ["Si", 0.1667, 0.1667, 0.4213], ["Si", 0.3333, 0.5, 0.4213], ["Si", 0.5, 0.8333, 0.4213], ["Si", 0.5, 0.3333, 0.4213], ["Si", 0.6667, 0.6667, 0.4213], ["Si", 0.8333, 0.0, 0.4213], ["Si", 0.6667, 0.1667, 0.4213], ["Si", 0.8333, 0.5, 0.4213], ["Si", 0.0, 0.8333, 0.4213], ["Si", 0.0, 0.3333, 0.4213], ["C", 1.0, 0.5, 0.4081], ["C", 0.1667, 0.8333, 0.4081], ["C", 0.0, 0.0, 0.4081], ["C", 0.1667, 0.3333, 0.4081], ["C", 0.3333, 0.6667, 0.4081], ["C", 0.3333, 0.1667, 0.4081], ["C", 0.5, 0.5, 0.4081], ["C", 0.6667, 0.8333, 0.4081], ["C", 0.5, 1.0, 0.4081], ["C", 0.6667, 0.3333, 0.4081], ["C", 0.8333, 0.6667, 0.4081], ["C", 0.8333, 0.1667, 0.4081], ["Si", 1.0, 0.5, 0.3679], ["Si", 0.1667, 0.8333, 0.3679], ["Si", 0.0, 0.0, 0.3679], ["Si", 0.1667, 0.3333, 0.3679], ["Si", 0.3333, 0.6667, 0.3679], ["Si", 0.3333, 0.1667, 0.3679], ["Si", 0.5, 0.5, 0.3679], ["Si", 0.6667, 0.8333, 0.3679], ["Si", 0.5, 1.0, 0.3679], ["Si", 0.6667, 0.3333, 0.3679], ["Si", 0.8333, 0.6667, 0.3679], ["Si", 0.8333, 0.1667, 0.3679], ["C", 0.1667, 0.6667, 0.3545], ["C", 0.3333, 0.0, 0.3545], ["C", 0.1667, 0.1667, 0.3545], ["C", 0.3333, 0.5, 0.3545], ["C", 0.5, 0.8333, 0.3545], ["C", 0.5, 0.3333, 0.3545], ["C", 0.6667, 0.6667, 0.3545], ["C", 0.8333, 0.0, 0.3545], ["C", 0.6667, 0.1667, 0.3545], ["C", 0.8333, 0.5, 0.3545], ["C", 0.0, 0.8333, 0.3545], ["C", 0.0, 0.3333, 0.3545], ["H", 0.1667, 0.6667, 0.3318], ["H", 0.3333, 0.0, 0.3318], ["H", 0.1667, 0.1667, 0.3318], ["H", 0.3333, 0.5, 0.3318], ["H", 0.5, 0.8333, 0.3318], ["H", 0.5, 0.3333, 0.3318], ["H", 0.6667, 0.6667, 0.3318], ["H", 0.8333, 0.0, 0.3318], ["H", 0.6667, 0.1667, 0.3318], ["H", 0.8333, 0.5, 0.3318], ["H", 0.0, 0.8333, 0.3318], ["H", 0.0, 0.3333, 0.3318], ["Si", 0.9993, 0.4976, 0.9997], ["Si", 0.1659, 0.8346, 0.0017], ["Si", 0.9961, 1.0, 0.0016], ["Si", 0.1713, 0.3346, 0.9995], ["Si", 0.3276, 0.664, 0.9994], ["Si", 0.3325, 0.1667, 0.0006], ["Si", 0.4967, 0.4996, 0.0013], ["Si", 0.6641, 0.8325, 0.9998], ["Si", 0.496, 0.9986, 0.9995], ["Si", 0.6615, 0.3347, 0.9991], ["Si", 0.832, 0.6661, 0.0002], ["Si", 0.8348, 0.1661, 0.9987], ["C", 0.1643, 0.6664, 0.0133], ["C", 0.3325, 0.0004, 0.0139], ["C", 0.1649, 0.1653, 0.0132], ["C", 0.3324, 0.5022, 0.014], ["C", 0.496, 0.8314, 0.0125], ["C", 0.4975, 0.3333, 0.0142], ["C", 0.6657, 0.6661, 0.0131], ["C", 0.8305, 0.9994, 0.0138], ["C", 0.6659, 0.1675, 0.0115], ["C", 0.8318, 0.4985, 0.0123], ["C", 0.998, 0.8333, 0.0142], ["C", 0.0011, 0.3323, 0.0126], ["Si", 0.1665, 0.6664, 0.0534], ["Si", 0.3334, 0.0002, 0.0536], ["Si", 0.1663, 0.1665, 0.0534], ["Si", 0.333, 0.5006, 0.0535], ["Si", 0.4989, 0.8326, 0.0529], ["Si", 0.4996, 0.3331, 0.0536], ["Si", 0.6666, 0.6666, 0.0532], ["Si", 0.8327, 0.0001, 0.0535], ["Si", 0.6667, 0.1669, 0.0525], ["Si", 0.8328, 0.4994, 0.0529], ["Si", 0.9994, 0.8333, 0.0538], ["Si", 0.0002, 0.3328, 0.0529], ["C", 0.1667, 0.5, 0.0667], ["C", 0.3333, 0.8333, 0.0667], ["C", 0.1667, 1.0, 0.0667], ["C", 0.3333, 0.3333, 0.0667], ["C", 0.5, 0.6667, 0.0667], ["C", 0.5, 0.1667, 0.0667], ["C", 0.6667, 0.5, 0.0667], ["C", 0.8333, 0.8333, 0.0667], ["C", 0.6667, 1.0, 0.0667], ["C", 0.8333, 0.3333, 0.0667], ["C", 0.0, 0.6667, 0.0667], ["C", 0.0, 0.1667, 0.0667], ["Si", 0.1667, 0.5, 0.1069], ["Si", 0.3333, 0.8333, 0.1069], ["Si", 0.1667, 1.0, 0.1069], ["Si", 0.3333, 0.3333, 0.1069], ["Si", 0.5, 0.6667, 0.1069], ["Si", 0.5, 0.1667, 0.1069], ["Si", 0.6667, 0.5, 0.1069], ["Si", 0.8333, 0.8333, 0.1069], ["Si", 0.6667, 1.0, 0.1069], ["Si", 0.8333, 0.3333, 0.1069], ["Si", 0.0, 0.6667, 0.1069], ["Si", 0.0, 0.1667, 0.1069], ["C", 0.1667, 0.6667, 0.1203], ["C", 0.3333, 0.0, 0.1203], ["C", 0.1667, 0.1667, 0.1203], ["C", 0.3333, 0.5, 0.1203], ["C", 0.5, 0.8333, 0.1203], ["C", 0.5, 0.3333, 0.1203], ["C", 0.6667, 0.6667, 0.1203], ["C", 0.8333, 0.0, 0.1203], ["C", 0.6667, 0.1667, 0.1203], ["C", 0.8333, 0.5, 0.1203], ["C", 0.0, 0.8333, 0.1203], ["C", 0.0, 0.3333, 0.1203], ["Si", 0.1667, 0.6667, 0.1603], ["Si", 0.3333, 0.0, 0.1603], ["Si", 0.1667, 0.1667, 0.1603], ["Si", 0.3333, 0.5, 0.1603], ["Si", 0.5, 0.8333, 0.1603], ["Si", 0.5, 0.3333, 0.1603], ["Si", 0.6667, 0.6667, 0.1603], ["Si", 0.8333, 0.0, 0.1603], ["Si", 0.6667, 0.1667, 0.1603], ["Si", 0.8333, 0.5, 0.1603], ["Si", 0.0, 0.8333, 0.1603], ["Si", 0.0, 0.3333, 0.1603], ["C", 1.0, 0.5, 0.1736], ["C", 0.1667, 0.8333, 0.1736], ["C", 0.0, 0.0, 0.1736], ["C", 0.1667, 0.3333, 0.1736], ["C", 0.3333, 0.6667, 0.1736], ["C", 0.3333, 0.1667, 0.1736], ["C", 0.5, 0.5, 0.1736], ["C", 0.6667, 0.8333, 0.1736], ["C", 0.5, 1.0, 0.1736], ["C", 0.6667, 0.3333, 0.1736], ["C", 0.8333, 0.6667, 0.1736], ["C", 0.8333, 0.1667, 0.1736], ["Si", 1.0, 0.5, 0.2137], ["Si", 0.1667, 0.8333, 0.2137], ["Si", 0.0, 0.0, 0.2137], ["Si", 0.1667, 0.3333, 0.2137], ["Si", 0.3333, 0.6667, 0.2137], ["Si", 0.3333, 0.1667, 0.2137], ["Si", 0.5, 0.5, 0.2137], ["Si", 0.6667, 0.8333, 0.2137], ["Si", 0.5, 1.0, 0.2137], ["Si", 0.6667, 0.3333, 0.2137], ["Si", 0.8333, 0.6667, 0.2137], ["Si", 0.8333, 0.1667, 0.2137], ["C", 0.1667, 0.6667, 0.2271], ["C", 0.3333, 0.0, 0.2271], ["C", 0.1667, 0.1667, 0.2271], ["C", 0.3333, 0.5, 0.2271], ["C", 0.5, 0.8333, 0.2271], ["C", 0.5, 0.3333, 0.2271], ["C", 0.6667, 0.6667, 0.2271], ["C", 0.8333, 0.0, 0.2271], ["C", 0.6667, 0.1667, 0.2271], ["C", 0.8333, 0.5, 0.2271], ["C", 0.0, 0.8333, 0.2271], ["C", 0.0, 0.3333, 0.2271], ["H", 0.1667, 0.6667, 0.2498], ["H", 0.3333, 0.0, 0.2498], ["H", 0.1667, 0.1667, 0.2498], ["H", 0.3333, 0.5, 0.2498], ["H", 0.5, 0.8333, 0.2498], ["H", 0.5, 0.3333, 0.2498], ["H", 0.6667, 0.6667, 0.2498], ["H", 0.8333, 0.0, 0.2498], ["H", 0.6667, 0.1667, 0.2498], ["H", 0.8333, 0.5, 0.2498], ["H", 0.0, 0.8333, 0.2498], ["H", 0.0, 0.3333, 0.2498], ["Ga", 0.2281, 0.598, 0.7073], ["Ge", 0.4322, 0.9001, 0.8306], ["O", 0.549, 0.7519, 0.8715], ["O", 0.62, 0.9604, 0.8319], ["O", 0.4905, 0.4779, 0.616], ["O", 0.9836, 0.9838, 0.9658], ["O", 0.4879, 0.4909, 0.9666], ["O", 0.508, 0.9959, 0.6158], ["O", 0.1996, 0.3417, 0.9656], ["O", 0.5709, 0.8428, 0.6667], ["O", 0.646, 0.3453, 0.9645], ["Ga", 0.4357, 0.6633, 0.7977], ["O", 0.0414, 0.1734, 0.7668], ["Ge", 0.662, 0.8213, 0.8426], ["O", 0.813, 0.4624, 0.6666], ["O", 0.6675, 0.8385, 0.9656], ["Ge", 0.4811, 0.0102, 0.9287], ["O", 0.8686, 0.1715, 0.6183], ["O", 0.2704, 0.2507, 0.7154], ["O", 0.3413, 0.8774, 0.9088], ["O", 0.4038, 0.0902, 0.7036], ["O", 0.0348, 0.8699, 0.9172], ["Ga", 0.0853, 0.13, 0.8031], ["O", 0.3406, 0.1662, 0.614], ["O", 0.6355, 0.1021, 0.6971], ["Ge", 0.3448, 0.4713, 0.942], ["O", 0.2034, 0.4683, 0.9205], ["Ga", 0.1557, 0.8081, 0.8976], ["Ge", 0.3984, 0.4342, 0.7149], ["O", 0.8406, 0.8642, 0.8505], ["Ge", 0.1782, 0.8707, 0.6508], ["Ge", 0.9978, 0.1419, 0.638], ["Ga", 0.0751, 0.3106, 0.7408], ["O", 0.8314, 0.6567, 0.6171], ["O", 0.2786, 0.2099, 0.818], ["Ge", 0.4166, 0.401, 0.8242], ["O", 0.3346, 0.8653, 0.6614], ["O", 0.6034, 0.6919, 0.8158], ["Ga", 0.7306, 0.6538, 0.7498], ["Ge", 0.1415, 0.5655, 0.9399], ["O", 0.952, 0.2511, 0.7073], ["O", 0.476, 0.99, 0.9653], ["O", 0.7966, 0.89, 0.9128], ["O", 0.4832, 0.6218, 0.9191], ["O", 0.4138, 0.3655, 0.9201], ["O", 0.9722, 0.3857, 0.7628], ["Ga", 0.902, 0.2397, 0.7906], ["O", 0.4325, 0.0256, 0.8029], ["O", 0.3396, 0.6615, 0.6175], ["O", 0.6516, 0.3373, 0.616], ["O", 0.564, 0.3773, 0.8142], ["Ge", 0.7461, 0.4594, 0.8064], ["O", 0.166, 0.3414, 0.6167], ["Ga", 0.8951, 0.4961, 0.7448], ["O", 0.1711, 0.838, 0.6148], ["Ge", 0.4874, 0.3199, 0.629], ["Ge", 0.5828, 0.233, 0.7171], ["O", 0.6962, 0.6883, 0.6768], ["O", 0.3528, 0.4664, 0.797], ["O", 0.5081, 0.1785, 0.9187], ["Ge", 0.4863, 0.287, 0.9442], ["O", 0.499, 0.794, 0.7679], ["O", 0.7778, 0.3605, 0.7166], ["O", 0.9651, 0.1802, 0.8199], ["Ga", 0.2922, 0.1617, 0.6842], ["O", 0.7298, 0.077, 0.7714], ["O", 0.7017, 0.9072, 0.7203], ["O", 0.3068, 0.6437, 0.9639], ["O", 0.1285, 0.5041, 0.6725], ["O", 0.0865, 0.9501, 0.8112], ["O", 0.3261, 0.9497, 0.8515], ["O", 0.0489, 0.5655, 0.7184], ["O", 0.0034, 0.4941, 0.9652], ["O", 0.786, 0.8232, 0.7678], ["O", 0.2531, 0.4699, 0.7312], ["O", 0.6576, 0.8259, 0.6162], ["Ga", 0.868, 0.7889, 0.8914], ["O", 0.0305, 0.7997, 0.8688], ["Ga", 0.2327, 0.4321, 0.6535], ["O", 0.0015, 0.0054, 0.6169], ["O", 0.8456, 0.1587, 0.9643], ["Ga", 0.4594, 0.8328, 0.6355], ["Ga", 0.2817, 0.0404, 0.8234], ["O", 0.7187, 0.606, 0.8875], ["Ga", 0.5253, 0.5219, 0.8907], ["O", 0.7557, 0.2957, 0.8027], ["Ga", 0.7321, 0.8317, 0.651], ["Ga", 0.5528, 0.7285, 0.6993], ["Ga", 0.9535, 0.7929, 0.8339], ["Ga", 0.7972, 0.9956, 0.945], ["O", 0.5631, 0.3966, 0.7104], ["O", 0.1567, 0.8388, 0.9666], ["O", 0.884, 0.6064, 0.8225], ["Ge", 0.0031, 0.8362, 0.9529], ["O", 0.8486, 0.6816, 0.9651], ["O", 0.9881, 0.5004, 0.6165], ["O", 0.8609, 0.0185, 0.6646], ["O", 0.3329, 0.7238, 0.8192], ["O", 0.132, 0.2371, 0.6639], ["Ge", 0.6788, 0.8988, 0.7592], ["Ga", 0.5937, 0.8084, 0.9085], ["Ga", 0.9418, 0.4164, 0.6915], ["O", 0.4501, 0.3013, 0.6639], ["O", 0.7692, 0.5207, 0.77], ["Ga", 0.4467, 0.9458, 0.6937], ["O", 0.6292, 0.9873, 0.9199], ["O", 0.4138, 0.4289, 0.8596], ["Ge", 0.9135, 0.5794, 0.6379], ["O", 0.072, 0.6358, 0.9159], ["O", 0.5463, 0.6043, 0.7302], ["O", 0.3395, 0.1698, 0.9658], ["O", 0.8474, 0.6418, 0.723], ["O", 0.3973, 0.7699, 0.7107], ["Ga", 0.7335, 0.5474, 0.6924], ["O", 0.1577, 0.0019, 0.6667], ["Ga", 0.7962, 0.074, 0.6978], ["O", 0.3895, 0.527, 0.6823], ["O", 0.5455, 0.2014, 0.7527], ["O", 0.0258, 0.7123, 0.6619], ["Ga", 0.5984, 0.1406, 0.7831]]}, "definitions": "The barrier for holes is the channel's valence edge less the insulator's, and that for electrons is the insulator's conduction edge less the channel's. By our own rule, the glass's valence edge passes over one filled level for every 20 anions, which in oxides usually puts it 0.2 to 0.7 eV under the highest, and with nitrogen can put it further. Its conduction edge passes over up to as many empty levels that are spread over fewer than ten atoms.", "run_times": ["r²SCAN and HSE06 on the channel's crystal (8 atoms): 8 s on 16 vCPUs (Intel Xeon).", "melt, quench and vibrations of the glass with PET-MAD, 6 runs (116 atoms): 2,116 to 2,447 s each on 4 vCPUs (AMD EPYC).", "r²SCAN relaxation of the glass in the DFT code, 6 runs (116 atoms): 174 to 456 s each on 16 vCPUs (AMD EPYC, Intel Xeon).", "levels of the glass in the DFT code, once with HSE06 and twice with dielectric-dependent PBE0, 6 runs (116 atoms): 401 to 1,393 s each on 16 vCPUs (AMD EPYC).", "melt and quench of the insulator on the channel with PET-MAD, 10 runs (288 atoms): 1,016 to 2,213 s each on 16 vCPUs (AMD EPYC).", "r²SCAN relaxation of the stack in the DFT code, 10 runs (384 atoms): 258 to 813 s each on 16 vCPUs (Intel Xeon)."]}